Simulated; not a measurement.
{"formula": "SrGa2As2", "space_group": "P2/m", "property": "point defect", "of": {"defect": "Si on As's site", "site": ["As", "2m", 0.4504, 0, 0.2536]}, "method": {"name": "HSE06 supercell at one k-point, with the atoms held where r²SCAN left them after a search in PBEsol, and corrected for its size", "program": "VASP 6.6.1, with our DFT code for the band gap and the permittivities, and pydefect 0.10.1 for the correction"}, "notes": ["Only the nearest neighbours are listed, so longer bonds may be left out.", "A shallow level's depth isn't the hybrid's own, since the model takes its mass and permittivity from the study in r²SCAN."], "structure": {"cell": {"a": 9.621, "b": 4.056, "c": 12.559, "beta": 95.84}, "sites": [["Sr", "1a", 0, 0, 0], ["Sr", "1g", 0.5, 0, 0.5], ["Sr", "2n", 0.2011, 0.5, 0.2758], ["Ga", "2m", 0.1077, 0, 0.5633], ["Ga", "2m", 0.4, 0, 0.0533], ["Ga", "2n", 0.196, 0.5, 0.8238], ["Ga", "2n", 0.3932, 0.5, 0.7198], ["As", "2m", 0.0522, 0, 0.7576], ["As", "2m", 0.4504, 0, 0.2536], ["As", "2n", 0.244, 0.5, 0.0236], ["As", "2n", 0.2594, 0.5, 0.5343]], "relaxed_in": "r²SCAN", "starting_structure": "a calculated one from the Materials Project"}, "values": {"host_band_gap_eV": 0.83, "stable_charges": [0, -1], "transition_levels": [{"charges": "0/-1", "above_valence_band_eV": 0.01, "below_conduction_band_eV": 0.81, "kind": "shallow acceptor"}]}, "ground_state": {"method": "r²SCAN", "program": "our DFT code", "energy_above_hull_meV_per_atom": 0, "magnetic_order": "none"}, "notes_on_the_results": {"notes": ["Charges from +1 to −1 were calculated, in a supercell of 60 atoms whose images lie 9.6 Å apart. There, at one mean-value k-point, away from Γ, VASP relaxed eleven defect structures with PBEsol, and then, with r²SCAN, the best at each charge that the defect held. A relaxation stops, often at its first step in the second functional, once it is predicted to gain under 4 meV more in the first or 8 meV in the second, and that gain is counted. One that runs out of steps may have up to 50 meV left. The size correction (after Kumagai and Oba) uses a static permittivity of 16.7 to 18.6 by axis. Of three sites it is on the one that is lowest at a charge of −1, by 0.00 and 0.03 eV in PBEsol. Its other charges were started only there, and on another site its levels may differ. Of the four sites that As has, only three were calculated.", "VASP then ran HSE06 on two of the defect's structures and on the perfect cell, with the atoms held. Those are the states that were stable in r²SCAN or might become so, and the hybrid hasn't tested any other charge. The valence-band top is the perfect cell's highest level, moved by r²SCAN's step from its k-point to the true top, and the gap of 0.8 eV is HSE06's by our DFT code.", "As the Fermi level rises through the gap, the defect's charge goes from 0 to −1. (0/−1) is shallow: no deeper state of its hole was found, and a hydrogen-like model with a calculated band mass of 0.34 free-electron masses binds it by roughly 0.015 eV. No positive state was found to be stable in the gap.", "Counting from the valence-band top, the study from r²SCAN's energies, in the same gap, has (0/−1) shallow, about 0.015 eV from the valence-band top by a hydrogen-like model.", "At a charge of −1, it has 3 Ga at 2.44 Å, where As had 3 Ga at 2.52 Å.", "The remaining notes are on the crystal's structure and ground state.", "At its size, the gap in r²SCAN is typically 20 to 40% too narrow, by our tests, and can be under half the real one."], "on_the_method": {"known_error": "Only two deep acceptors' levels were checked, which were 0.06 and 0.13 eV deeper than measured."}}, "run_times": {"this_property": ["Our DFT code, r²SCAN single point (20 atoms, 24 k-points): 19 s on 4 vCPUs (Intel Xeon 6975P-C).", "Our DFT code, HSE06 single point with band energies (20 atoms, 36 k-points, bands at 2 k-points): 31 min on 32 vCPUs (AMD EPYC).", "Our DFT code, r²SCAN single point with band energies (20 atoms, 48 k-points, bands at 4 k-points): 12 s on 16 vCPUs (AMD EPYC).", "Our DFT code, r²SCAN DFPT Γ-point phonons, permittivity and Born charges with their ground state (20 atoms, 84 k-points, further k-points of its own for the field's response): 9.8 min on 16 vCPUs (AMD EPYC).", "pydefect, finite-size charge corrections, 11 runs: 2 to 3 s each on 4 vCPUs, summing to 23 s.", "Its runs, timed or not, include those on the perfect crystal, and the semilocal search for the defect's structures."]}}